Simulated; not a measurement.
{"formula": "C18H15Cl3PSb", "space_group": "P-1", "property": "Bader charges", "method": {"name": "r²SCAN+rVV10, with Bader's analysis of the density", "program": "our DFT code", "known_error": "In our tests on over 100 crystals, our DFT code's and VASP's mean charges of an element differed by 0.01 e in the median, and by about 0.3 e at most, in perchlorates, where our DFT code's match a calculation with all the electrons."}, "notes": ["Sites are numbered by element in the order of the structure's list, and are given only where an element's atoms differ by 0.05 e or more.", "A Bader charge is not an oxidation state: in a salt it's usually smaller, and in an alloy it also counts how the atoms share the space.", "Our own script averages the atoms' charges, and gives any maximum of the density on a bond between two like atoms of a non-metal or metalloid to those atoms.", "The values leave out spin–orbit coupling.", "The remaining notes are on the crystal's structure and ground state.", "In a crystal of molecules, the gap in r²SCAN+rVV10 was typically 35 to 45% narrower than by G₀W₀ in our tests."], "structure": {"cell": {"a": 10.47, "b": 10.482, "c": 10.518, "alpha": 92.91, "beta": 115.64, "gamma": 114.56}, "sites": [["C", "2i", 0.0449, 0.1544, 0.1134], ["C", "2i", 0.0949, 0.2076, 0.6358], ["C", "2i", 0.1112, 0.2084, 0.0255], ["C", "2i", 0.146, 0.1684, 0.2591], ["C", "2i", 0.1616, 0.3565, 0.6497], ["C", "2i", 0.1696, 0.5526, 0.2607], ["C", "2i", 0.1897, 0.1398, 0.6597], ["C", "2i", 0.196, 0.6904, 0.2441], ["C", "2i", 0.2282, 0.5329, 0.4], ["C", "2i", 0.2776, 0.2757, 0.0828], ["C", "2i", 0.2795, 0.809, 0.3671], ["C", "2i", 0.3129, 0.2355, 0.3175], ["C", "2i", 0.314, 0.6521, 0.5238], ["C", "2i", 0.3244, 0.4382, 0.6871], ["C", "2i", 0.3381, 0.7905, 0.5071], ["C", "2i", 0.3511, 0.2205, 0.6961], ["C", "2i", 0.3794, 0.2898, 0.2294], ["C", "2i", 0.4189, 0.3699, 0.7101], ["Sb", "2i", 0.4093, 0.7818, 0.9279], ["P", "2i", 0.4068, 0.6316, 0.7052], ["H", "2i", 0.0311, 0.8549, 0.3934], ["H", "2i", 0.0333, 0.1978, 0.9118], ["H", "2i", 0.0852, 0.8983, 0.9321], ["H", "2i", 0.0952, 0.128, 0.3286], ["H", "2i", 0.0873, 0.4088, 0.6318], ["H", "2i", 0.1036, 0.4599, 0.1651], ["H", "2i", 0.1385, 0.0238, 0.6504], ["H", "2i", 0.1528, 0.7056, 0.1352], ["H", "2i", 0.2079, 0.4253, 0.4119], ["H", "2i", 0.3003, 0.9166, 0.3536], ["H", "2i", 0.3276, 0.3191, 0.0134], ["H", "2i", 0.3909, 0.2459, 0.4311], ["H", "2i", 0.4039, 0.883, 0.603], ["H", "2i", 0.4246, 0.1676, 0.7135], ["H", "2i", 0.4552, 0.5678, 0.2608], ["Cl", "2i", 0.1829, 0.7915, 0.7407], ["Cl", "2i", 0.2323, 0.5548, 0.9523], ["Cl", "2i", 0.3953, 0.9666, 0.1217]], "relaxed_in": "r²SCAN+rVV10", "starting_structure": "a measured one from the Crystallography Open Database"}, "values": {"mean_charges_e": {"C": -0.14, "Sb": 1.51, "P": 1.84, "H": 0.07, "Cl": -0.61}, "charges_of_unlike_sites_e": {"C1": -0.03, "C2": -0.03, "C3": -0.02, "C4": -0.03, "C5": -0.02, "C6": -0.01, "C7": -0.05, "C8": -0.03, "C9": -0.03, "C10": -0.04, "C11": -0.04, "C12": -0.03, "C13": -0.7, "C14": -0.69, "C15": -0.04, "C16": -0.05, "C17": -0.69, "C18": -0.03, "Cl1": -0.57, "Cl2": -0.61, "Cl3": -0.66}, "mean_basin_volumes_Å3": {"C": 11.8, "Sb": 22.6, "P": 11.7, "H": 6.8, "Cl": 31.8}}, "ground_state": {"method": "r²SCAN+rVV10", "program": "our DFT code", "energy_above_hull_meV_per_atom": 150, "magnetic_order": "none"}, "run_times": {"this_property": ["Our DFT code, r²SCAN+rVV10 single point with Bader charges (76 atoms, 48 k-points): 78 s on 16 vCPUs (Intel Xeon)."]}}